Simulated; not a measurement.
{"formula": "Mg5Ag4Ga", "space_group": "P4/mmm", "property": "orbital make-up of the electronic states", "method": {"name": "r²SCAN, with Löwdin's projections of the states", "program": "our DFT code", "known_error": "In our tests on 61 crystals, our DFT code and VASP agreed within 0.05 eV on a centre and 1 point on a share nine times in ten, but another choice of orbitals often changes a share by 10 to 60% of itself, and typically moves a centre by 0.1 eV, or by 0.3 for an early metal's d and 0.7 for a metal's p."}, "notes": ["Our DFT code projects the states on free atoms' orbitals, made orthogonal by Löwdin's method, and our own script averages over energy, so counts and shares are approximate.", "A shell's centre is the mean energy of the middle 80% of its filled states, over all its element's atoms, and its marks are the means around their 10% and 90% points. Its count includes its share of the bonds, so a formally empty shell has one too.", "Energies are from the Fermi level, and states are counted down to −12 eV, or −17 for Ga 4s and Ga 4p. A shell may have gaps between its marks, so its centre is a mean and needn't be a level. Weight in a distant band can pull a mark far out, and the centre too.", "Densities of states are of both spins, and are converged to about 5%, except beside narrow peaks and in dips. Those at the Fermi level are averaged over about 0.1 eV, so beside a steep edge they take in its tail."], "caution": "Some of these results are doubtful; see the notes after them.", "values": {"filled_shells": {"Ag 4d": {"electrons_per_atom": 9.9, "centre_eV": -5.39, "lower_mark_eV": -6.0, "upper_mark_eV": -4.7}, "Ga 4s": {"electrons_per_atom": 1.6, "centre_eV": -6.15, "lower_mark_eV": -9.0, "upper_mark_eV": -1.7}, "Ga 4p": {"electrons_per_atom": 3.1, "centre_eV": -2.98, "lower_mark_eV": -6.8, "upper_mark_eV": -0.6}}, "states_at_the_fermi_level_per_eV_per_atom": 0.29, "mean_states_per_eV_per_atom_in_ranges_from_the_fermi_level": {"−1.5 to 0 eV": 0.3, "−0.3 to 0 eV": 0.28, "0 to 0.3 eV": 0.27, "0 to 1.5 eV": 0.27}, "shares_at_the_fermi_level_percent": {"Ga 4p": 18, "Ag 4d": 4, "Ga 4s": 4, "the rest": 74}, "states_at_the_fermi_level_per_eV_per_atom_of_its_element": {"Ag 4d": 0.027, "Ga 4s": 0.11, "Ga 4p": 0.53}}, "structure": {"cell": {"a": 3.325, "c": 16.396}, "sites": [["Mg", "1a", 0, 0, 0], ["Mg", "2g", 0, 0, 0.1992], ["Mg", "2g", 0, 0, 0.3985], ["Ag", "2h", 0.5, 0.5, 0.0997], ["Ag", "2h", 0.5, 0.5, 0.2993], ["Ga", "1d", 0.5, 0.5, 0.5]], "relaxed_in": "r²SCAN", "starting_structure": "a calculated one from the Alexandria database"}, "ground_state": {"method": "r²SCAN", "program": "our DFT code", "energy_above_hull_meV_per_atom": 10, "magnetic_order": "none"}, "notes_on_the_results": {"notes": ["Within 1.5 eV of the Fermi level the density of states, per eV and atom and averaged over about 0.1 eV, is highest (0.32) at −1.30 eV. Within 1.5 eV of the Fermi level it is lowest (0.25) at +1.15 eV.", "The rest of the states lies in shells that aren't named, such as most elements' outer s, or in no orbital, as between the atoms. At the Fermi level it is so large that the named shells are a poor description. Most metals' empty p shells aren't projected on, so their neighbours' counts and shares take in part of that weight."]}, "run_times": {"this_property": ["Our DFT code, r²SCAN single point with density of states (10 atoms, 363 k-points, 1,600-point k-mesh for the density of states): 13 s on 16 vCPUs (AMD EPYC)."]}}